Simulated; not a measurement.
{"formula": "DyZnIn", "space_group": "P6_3/mmc", "property": "plasma frequency and Fermi velocity", "method": {"name": "r²SCAN", "program": "Our DFT code and BoltzTraP2 26.3.1", "known_error": "In our tests on 28 metals, its plasma frequencies missed the measured ones by 13% in the median and were mostly too high, most of all in the magnets Fe and FeSn, at 1.7 and 2.6 times the measured."}, "notes": ["BoltzTraP2 interpolated the bands from 308 irreducible k-points. The sums over the Fermi surface are at 300 K, without spin–orbit coupling. The plasma frequency is Drude's, unscreened. All electrons are taken to have one mean free path λ, which isn't calculated. Correlations that make electrons heavier are left out.", "The remaining notes are on the crystal's structure and ground state.", "Dy is calculated as trivalent, with its 4f electrons held in the core, so their moment and levels are left out. Its PAW file is pslibrary's, regenerated with an added f projector that was set by agreement with VASP."], "caution": "The crystal's structure or ground state is in some doubt; see the notes after the results.", "values": {"plasma_frequency_eV": 3.79, "rms_fermi_velocity_1e5_m_per_s": 4.47, "resistivity_times_mean_free_path_1e-16_ohm_m2": 18.5, "lowest_plasma_frequency_eV": 2.73, "highest_plasma_frequency_eV": 4.22, "resistivity_times_mean_free_path_along_best_axis_1e-16_ohm_m2": 16.1, "resistivity_times_mean_free_path_along_worst_axis_1e-16_ohm_m2": 26.3}, "structure": {"cell": {"a": 4.612, "c": 7.281}, "sites": [["Dy", "2a", 0, 0, 0], ["Zn", "2c", "1/3", "2/3", 0.25], ["In", "2d", "1/3", "2/3", 0.75]], "relaxed_in": "r²SCAN", "starting_structure": "a calculated one from the Materials Project"}, "ground_state": {"method": "r²SCAN", "program": "our DFT code", "energy_above_hull_meV_per_atom": 0, "magnetic_order_without_4f_moments": "none"}, "notes_on_the_results": {"notes": ["The plasma frequency is 4.22 eV in the ab plane and 2.73 along c, with a root mean square of 3.79. On their own k-mesh, these sums have 0.61 states per eV and atom at the Fermi level.", "The resistivity times λ is 16.1 × 10⁻¹⁶ Ω m² in the ab plane and 26.3 along c, with a harmonic mean of 18.5.", "The remaining notes are on the crystal's structure and ground state.", "Learned potentials relaxed some other structures of this formula and put them higher, and DFT didn't calculate them, so one may still be lower."]}, "run_times": {"this_property": ["Our DFT code, r²SCAN single point with band energies, 2 runs (6 atoms, 486 k-points): 12 s (bands at 56 k-points) and 17 s (bands at 120 k-points) on 4 vCPUs (AMD EPYC).", "Our DFT code, r²SCAN single point with band energies, 3 runs (6 atoms, 486 k-points): from 7 s to 11 s (both of those: bands at 320 k-points) on 16 vCPUs (AMD EPYC), summing to 29 s.", "BoltzTraP2, band interpolation and Boltzmann transport, 3 runs (6 atoms): from 6 s (5 bands, 120 irreducible k-points) to 9 s (6 bands, 308 irreducible k-points) on 4 vCPUs (AMD EPYC), summing to 23 s.", "Together these used 11 vCPU-minutes."]}}